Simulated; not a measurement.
{"formula": "Y2Mg5", "space_group": "Ibam", "property": "electric field gradients and quadrupole couplings", "method": {"name": "r²SCAN", "program": "dft", "known_error": "In our tests on 74 crystals, 83 quadrupole couplings of various elements lay typically 10% from the measured ones, and within 25% four times in five, though small ones can be far off."}, "notes": ["The gradients are for atoms at rest. Vzz is the tensor's principal value of largest size. A coupling is the size of eQVzz/h, for the isotope's tabulated quadrupole moment Q (Stone, IAEA, INDC(NDS)-0833, 2021). A site's number counts its element's sites in the structure's order."], "caution": "Some of these results are doubtful; see the notes after them.", "values": {"sites": {"Y": {"Vzz_1e21_V_per_m2": 3.45, "asymmetry": 0.4}, "Mg1": {"Vzz_1e21_V_per_m2": -1.21, "asymmetry": 0.83, "Vzz_axis": "along a", "isotope": "25Mg", "quadrupole_coupling_size_MHz": 5.84, "highest_NQR_line_MHz": 1.59}, "Mg2": {"Vzz_1e21_V_per_m2": -0.42, "asymmetry": 0.16, "Vzz_axis": "at 21° to its shortest bond (to Mg)", "isotope": "25Mg", "quadrupole_coupling_size_MHz": 2.02, "highest_NQR_line_MHz": 0.604}, "Mg3": {"Vzz_1e21_V_per_m2": -0.75, "asymmetry": 0.47, "Vzz_axis": "at 36° to its shortest bond (to Mg)", "isotope": "25Mg", "quadrupole_coupling_size_MHz": 3.6, "highest_NQR_line_MHz": 1.04}}}, "structure": {"cell": {"a": 8.494, "b": 13.69, "c": 6.311}, "sites": [["Y", "8j", 0.1581, 0.4122, 0], ["Mg", "4a", 0, 0, 0.25], ["Mg", "8g", 0, 0.2183, 0.25], ["Mg", "8j", 0.2269, 0.6478, 0]], "relaxed_in": "r²SCAN", "starting_structure": "a calculated one from the Alexandria database"}, "ground_state": {"method": "r²SCAN", "program": "dft", "energy_above_hull_meV_per_atom": 86, "magnetic_order": "none"}, "notes_on_the_results": {"notes": ["At Y, a coarser mesh of k-points may change the gradient by up to a quarter, or by 0.04 × 10²¹ V/m² where it is small.", "Where the asymmetry is near 1, Vzz's sign and axis say little."]}, "run_times": {"this_property": ["r²SCAN single point with electric field gradients, 2 runs (14 atoms): 6 s (240 k-points) and 15 s (576 k-points) on 16 vCPUs (AMD EPYC)."]}}